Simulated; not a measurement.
{"formula": "SbSI", "space_group": "Pnma", "property": "spin–orbit splittings at the band edges", "method": {"name": "r²SCAN with spin–orbit coupling", "program": "dft", "known_error": "In our tests on 11 semiconductors with no atom heavier than tellurium, r²SCAN's split-off energies were typically 5% under the measured ones (in Carrier and Wei, arXiv:cond-mat/0403409), while its gaps are usually too narrow, and its spin splittings have had only one test against measurement (Sakano et al., arXiv:1205.3005)."}, "notes": ["The bands, and so the gap, were made self-consistent with spin–orbit coupling, with no atom moved.", "The crystal has an inversion, which with time reversal keeps every level twofold, so no band's spins are split.", "Coordinates of k are in the reciprocal axes of the conventional cell.", "The remaining notes are on the crystal's structure and ground state.", "The gap in r²SCAN+rVV10 is typically 20 to 30% too narrow, by our tests.", "With spin–orbit coupling a gap in r²SCAN+rVV10 is usually too narrow, so it needn't be nearer the real one than the gap without."], "caution": "The crystal's structure or ground state is in some doubt; see the notes after the results.", "structure": {"cell": {"a": 8.632, "b": 4.086, "c": 10.234}, "sites": [["Sb", "4c", 0.1174, 0.25, 0.1239], ["S", "4c", 0.3459, 0.25, 0.4549], ["I", "4c", 0.0092, 0.25, 0.6731]], "relaxed_in": "r²SCAN+rVV10", "starting_structure": "a measured one from the Crystallography Open Database"}, "values": {"r²SCAN_gap_without_the_coupling_eV": 1.9, "r²SCAN_gap_with_the_coupling_eV": 1.68, "valence_top_at": "near k = (0.5, 0.15, 0)", "conduction_bottom_at": "near k = (0.29, 0, 0.42)", "valence_spin_splitting_meV": 0, "valence_spin_splitting_coefficient_α_eV_Å": 0, "conduction_spin_splitting_meV": 0, "conduction_spin_splitting_coefficient_α_eV_Å": 0}, "measured": ["The measured band gap is about 1.89 eV, at 300 K, by optical absorption, on a single crystal, taken here to be of the form with space group Pnma (Liu et al., Materials, 2022).", "A measured gap includes the effects of vibrations and of spin–orbit coupling, which usually narrow it, and an optical one is lower again by the exciton's binding. Where the gap is indirect, a value that isn't said to be direct or indirect may be the lowest direct gap.", "Measured: band gap 1.89 eV (paraelectric orthorhombic Pnma, single crystal, 300 K, optical absorption spectroscopy).", "Measured: band gap 1.9 eV (powder, room-temperature diffuse reflectance)."], "ground_state": {"method": "r²SCAN+rVV10", "program": "dft", "energy_above_hull_meV_per_atom": 0, "magnetic_order": "none"}, "notes_on_the_results": {"notes": ["Without the coupling, neither edge is a threefold level that lies clear of the other bands, so no split-off energy is given.", "The remaining notes are on the crystal's structure and ground state.", "Only estimates put some other structures of this formula higher, so one may still be lower. They rest on stored DFT results in the DFT code's r²SCAN, shifted by a fit to the scale of the DFT code's r²SCAN+rVV10. Only the shift depends on structures that a learned potential relaxed."]}, "run_times": {"this_property": ["r²SCAN single point, 2 runs (12 atoms): 6 s (36 k-points) and 30 s (120 k-points) on 4 vCPUs.", "r²SCAN single point with band energies, 4 runs (12 atoms, 36 k-points): from 16 s (bands at 68 k-points) to 32 s (bands at 30 k-points) on 4 vCPUs, summing to 1.7 min.", "r²SCAN single point with band energies (12 atoms, 36 k-points, bands at 65 k-points): 3 s on one H100 GPU.", "r²SCAN single point with band energies (12 atoms, 36 k-points, bands at 10 k-points): 4 s on 16 vCPUs (AMD EPYC).", "r²SCAN+SOC single point with band energies (12 atoms, 36 k-points, with a search for the band edges over many further k-points): 14 s on 16 vCPUs (AMD EPYC).", "Together these used 14 vCPU-minutes and 3 s of an H100."]}}